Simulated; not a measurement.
{"formula": "BaY4Te6", "space_group": "Cmcm", "property": "electric field gradients and quadrupole couplings", "method": {"name": "r²SCAN+rVV10", "program": "dft", "known_error": "In our tests on 74 crystals, 83 quadrupole couplings of various elements lay typically 10% from the measured ones, and within 25% four times in five, though small ones can be far off."}, "notes": ["The gradients are for atoms at rest. Vzz is the tensor's principal value of largest size. A coupling is the size of eQVzz/h, for the isotope's tabulated quadrupole moment Q (Stone, IAEA, INDC(NDS)-0833, 2021). A site's number counts its element's sites in the structure's order.", "Spin–orbit coupling is left out, which can move the gradients at and beside Te. In our tests it moved some heavy elements' by next to nothing, and Bi's in Bi₂Se₃ by over half."], "caution": "Some of these results are doubtful; see the notes after them.", "structure": {"cell": {"a": 4.422, "b": 14.361, "c": 22.63}, "sites": [["Ba", "4c", 0, 0.1605, 0.25], ["Y", "8f", 0, 0.0923, 0.6251], ["Y", "8f", 0, 0.3592, 0.537], ["Te", "4a", 0, 0, 0], ["Te", "4c", 0, 0.8404, 0.25], ["Te", "8f", 0, 0.2675, 0.0883], ["Te", "8f", 0, 0.4553, 0.6571]], "relaxed_in": "r²SCAN+rVV10", "starting_structure": "a calculated one from the Alexandria database"}, "values": {"sites": {"Ba": {"Vzz_1e21_V_per_m2": 7.77, "asymmetry": 0.33, "Vzz_axis": "along c", "isotope": "137Ba", "quadrupole_coupling_size_MHz": 44.4, "highest_NQR_line_MHz": 22.6}, "Y1": {"Vzz_1e21_V_per_m2": 0.72, "asymmetry": 0.89}, "Y2": {"Vzz_1e21_V_per_m2": -4.04, "asymmetry": 0.12}, "Te1": {"Vzz_1e21_V_per_m2": -4.08, "asymmetry": 0.38}, "Te2": {"Vzz_1e21_V_per_m2": -7.65, "asymmetry": 0.82}, "Te3": {"Vzz_1e21_V_per_m2": 1.9, "asymmetry": 0.92}, "Te4": {"Vzz_1e21_V_per_m2": -2.58, "asymmetry": 0.68}}}, "ground_state": {"method": "r²SCAN+rVV10", "program": "dft", "energy_above_hull_meV_per_atom": 27, "magnetic_order": "none"}, "notes_on_the_results": {"notes": ["At Y1, Y2, Te1, Te2, Te3 and Te4, a coarser mesh of k-points may change the gradient by up to a quarter, or by 0.04 × 10²¹ V/m² where it is small.", "Where the asymmetry is near 1, Vzz's sign and axis say little."]}, "run_times": {"this_property": ["r²SCAN+rVV10 single point with electric field gradients, 2 runs (22 atoms): 70 s (300 k-points) and 78 s (160 k-points) on 16 vCPUs (Intel Xeon)."]}}